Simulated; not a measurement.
{"material": "amorphous La₃₈Nb₃₄Hf₂₈ oxide", "family": "amorphous high-κ oxides", "design": {"base": "Hf", "second": "La", "second_percent": 38, "third": "Nb", "third_percent": 34, "fourth": null, "fourth_percent": 0, "nitrogen": 0}, "nominal_atomic_percent": {"Hf": 9.4, "La": 12.75, "Nb": 11.41, "O": 66.44}, "method": "The learned potential PET-MAD-S 1.6 cooled 6 melts of about 99 atoms (starting temperature 4300 to 4500 K) at 94 to 98 K/ps, with its pressure corrected to DFT's, to 45% of their starting temperature, and then to 300 K in a few ps. r²SCAN+rVV10 then relaxed each glass's atoms and volume at 0 K. Springs kept the hot anions from pairing. So fast a quench leaves more disorder than a real glass has, and the composition may really crystallise or unmix. VASP then calculated the cells in r²SCAN+rVV10 at one k-point, without spin. A learned potential proposes how the ions follow a strain or a field, and directions in which it slides are pinned. That can leave one cell's modulus a fifth too high. The moduli are Voigt's averages, an upper bound. Neighbours are counted within 1.32 times the cation's usual distance to its three nearest anions, and their means are over the cations. The mean bond length averages each kind of bond's median. The formation energy is from the elements' crystals and molecules, with no correction. The electrons' responses are plain r²SCAN's. The spectrum is of independent electrons on a finer mesh, with the empty bands raised by HSE06's shift. Tauc's line is fitted where α is 30,000 to 200,000 per cm, and no gap is given where it ends well below the cells' lowest transitions. The index is at 633 nm, from ε∞ in a finite field, with that spectrum's dispersion.", "check_against_measurements": {"summary": "Against measurements on dense films and bulk glasses of oxides and oxynitrides, this method's mean error, and its root-mean-square error in a change, were: density 1% low and 5% (45 cases); Young's modulus 18% low and 21% (29 cases); index 1% high and 3% (34 cases); dielectric constant κ 3% low and 37% (76 cases); Tauc gap 13% low and 23% (31 cases, and 1 with no value). Over amorphous materials of all sorts, they were 1% high and 2% for 50 bond lengths, and 1% high and 13% for 53 coordination numbers. No formation energy or thermal conductivity was compared.", "properties": {"density": {"bar": "met", "least_change_taken_as_resolved": "12%"}, "Young's modulus": {"bar": "missed, with an error in a change of 21% (23% among films), against a bar of 11% and 64% for predicting no change", "least_change_taken_as_resolved": "26%"}, "refractive index": {"bar": "missed, with an error in a change of 4.1% among films, against a bar of 3.5% and 19% for predicting no change", "least_change_taken_as_resolved": "7%"}, "dielectric constant κ": {"bar": "missed, with an error in a change of 37% (45% among films), against a bar of 15% and 90% for predicting no change", "least_change_taken_as_resolved": "57%"}, "Tauc gap": {"bar": "missed, with an error in a change of 23%, against a bar of 9% and 39% for predicting no change", "least_change_taken_as_resolved": "26%"}, "mean bond length": {"bar": "missed, with an error in a change of 2.7% among films, against a bar of 2% and 22% for predicting no change", "least_change_taken_as_resolved": "4%"}, "mean coordination number": {"bar": "missed, with an error in a change of 13% (15% among films), against a bar of 10% and 69% for predicting no change", "least_change_taken_as_resolved": "17%"}}}, "known_limit": "In the comparison with measurements, five of nine films with much La or Zr had a calculated κ of 1.6 to 1.8 times the measured one, though two of LaLuO₃ had a third too little. So a rise in κ that comes from adding either may not be real.", "density_g_per_cm3": {"mean": 6.519, "standard_error": 0.05, "cells": 6}, "youngs_modulus_gpa": {"mean": 93.625, "standard_error": 3.852, "cells": 6}, "refractive_index": {"mean": 2.098, "standard_error": 0.013, "cells": 4}, "static_dielectric_constant": {"mean": 22.116, "standard_error": 0.883, "cells": 4}, "tauc_gap_ev": {"mean": 4.595, "standard_error": 0.066, "cells": 4}, "mean_coordination": {"mean": 6.52, "standard_error": 0.078, "cells": 6}, "mean_bond_length_angstrom": {"mean": 2.246, "standard_error": 0.008, "cells": 6}, "formation_energy_ev_per_atom": {"mean": -3.472, "standard_error": 0.006, "cells": 6}, "neighbours": {"Hf": {"O": {"number": 6.179, "median_distance_angstrom": 2.094}}, "La": {"O": {"number": 7.566, "median_distance_angstrom": 2.523}}, "Nb": {"O": {"number": 5.632, "median_distance_angstrom": 1.968}}, "O": {"Hf": {"number": 0.874, "median_distance_angstrom": 2.094}, "La": {"number": 1.452, "median_distance_angstrom": 2.523}, "Nb": {"number": 0.967, "median_distance_angstrom": 1.968}}}, "spectrum": {"note": "Near and below the gap it includes the defect states that so fast a quench leaves.", "photon_energy_ev": [3.6, 4.1, 4.6, 5.1, 5.6, 6.1, 6.6, 7.1, 7.6], "epsilon_2": [0.0, 0.0, 0.042, 0.514, 1.796, 3.123, 3.851, 4.395, 4.656]}, "notes_on_the_results": {"remarks": ["HSE06's highest filled and lowest empty levels at Γ, which may be a defect's, lie 4.61, 4.26, 4.71, 4.58 eV apart in the cells. It puts the six levels on each side of the gap 1.09 eV further apart, on average, than r²SCAN does.", "Tauc's line is fitted to the cells' mean r²SCAN spectrum of independent electrons, raised by that much, where α is 30,000 to 200,000 cm⁻¹. α first reaches 10,000 cm⁻¹ at 4.75 eV and 100,000 cm⁻¹ at 5.30 eV.", "The cells' own indices are 2.102, 2.133, 2.079, 2.077, and those cells' mean density is 6.456 g/cm³."]}, "run_times": ["melt and quench on the learned potential PET-MAD-S 1.6 (with VASP's single points, to correct its pressure), 6 runs (98 to 101 atoms): 4,724 to 7,568 s each on 4 vCPUs (AMD EPYC, Intel Xeon).", "r²SCAN+rVV10 relaxation in VASP, 6 runs (98 to 101 atoms): 354 to 3,062 s each on 16 vCPUs (AMD EPYC, Intel Xeon).", "r²SCAN response to a field in VASP, 4 runs (98 to 101 atoms): 3,408 to 4,770 s each on 16 vCPUs (AMD EPYC).", "r²SCAN+rVV10 force constants in VASP, 4 runs (98 to 101 atoms): 729 to 1,323 s each on 16 vCPUs (AMD EPYC, Intel Xeon).", "r²SCAN+rVV10 elastic constants in VASP, 6 runs (98 to 101 atoms): 1,175 to 3,932 s each on 16 vCPUs (AMD EPYC, Intel Xeon).", "HSE06 levels in VASP, 4 runs (98 to 101 atoms): 340 to 676 s each on 16 vCPUs (AMD EPYC, Intel Xeon).", "r²SCAN optical spectrum in VASP, 4 runs (98 to 101 atoms): 776 to 1,699 s each on 16 vCPUs (AMD EPYC, Intel Xeon)."]}